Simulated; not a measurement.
{"formula": "CaCu2AgAl2", "space_group": "Cmmm", "property": "orbital make-up of the electronic states", "method": {"name": "r²SCAN, with Löwdin's projections of the states", "program": "our DFT code", "known_error": "In our tests on 61 crystals, our DFT code and VASP agreed within 0.05 eV on a centre and 1 point on a share nine times in ten, but another choice of orbitals often changes a share by 10 to 60% of itself, and typically moves a centre by 0.1 eV, or by 0.3 for an early metal's d and 0.7 for a metal's p."}, "notes": ["Our DFT code projects the states on free atoms' orbitals, made orthogonal by Löwdin's method, and our own script averages over energy, so counts and shares are approximate.", "A shell's centre is the mean energy of the middle 80% of its filled states, over all its element's atoms, and its marks are the means around their 10% and 90% points. Its count includes its share of the bonds, so a formally empty shell has one too.", "Energies are from the Fermi level, and states are counted down to −12 eV, or −17 for Al 3p. A shell may have gaps between its marks, so its centre is a mean and needn't be a level. Weight in a distant band can pull a mark far out, and the centre too.", "Densities of states are of both spins, and are converged to about 5%, except beside narrow peaks and in dips. Those at the Fermi level are averaged over about 0.1 eV, so beside a steep edge they take in its tail.", "The rest of the states lies in shells that aren't named, such as most elements' outer s, or in no orbital, as between the atoms. Most metals' empty p shells aren't projected on, so their neighbours' counts and shares take in part of that weight.", "The empty d shell of Ca is projected on for the shares, and not for the counts.", "The d shell of Ca is wide enough to take in part of the neighbours' states, so its weight at the Fermi level can be too high."], "values": {"filled_shells": {"Cu 3d": {"electrons_per_atom": 9.7, "centre_eV": -3.41, "lower_mark_eV": -4.4, "upper_mark_eV": -2.5}, "Ag 4d": {"electrons_per_atom": 9.8, "centre_eV": -5.48, "lower_mark_eV": -6.2, "upper_mark_eV": -4.2}, "Al 3p": {"electrons_per_atom": 2.8, "centre_eV": -3.16, "lower_mark_eV": -6.6, "upper_mark_eV": -0.6}}, "states_at_the_fermi_level_per_eV_per_atom": 0.25, "mean_states_per_eV_per_atom_in_ranges_from_the_fermi_level": {"−1.5 to 0 eV": 0.37, "−0.3 to 0 eV": 0.34, "0 to 0.3 eV": 0.26, "0 to 1.5 eV": 0.31}, "shares_at_the_fermi_level_percent": {"Al 3p": 42, "Ca 3d": 20, "Cu 3d": 9, "Ag 4d": 3, "the rest": 26}, "states_at_the_fermi_level_per_eV_per_atom_of_its_element": {"Ca 3d": 0.31, "Cu 3d": 0.069, "Ag 4d": 0.041, "Al 3p": 0.32}}, "structure": {"cell": {"a": 5.131, "b": 9.854, "c": 4.089}, "sites": [["Ca", "2a", 0, 0, 0], ["Cu", "4f", 0.25, 0.25, 0.5], ["Ag", "2c", 0.5, 0, 0.5], ["Al", "4i", 0, 0.3125, 0]], "relaxed_in": "r²SCAN", "starting_structure": "a calculated one from the Open Quantum Materials Database"}, "ground_state": {"method": "r²SCAN", "program": "our DFT code", "energy_above_hull_meV_per_atom": 47, "magnetic_order": "none"}, "notes_on_the_results": {"notes": ["Within 1.5 eV of the Fermi level the density of states, per eV and atom and averaged over about 0.1 eV, is highest (0.49) at −0.35 eV. Within 1.5 eV of the Fermi level it is lowest (0.23) at +0.05 eV."]}, "run_times": {"this_property": ["Our DFT code, r²SCAN single point with density of states, 2 runs (6 atoms, 576 k-points, 3,600-point k-mesh for the density of states): 15 to 16 s each on 16 vCPUs (AMD EPYC).", "Of these, the runs added for the analysis of the shells (methods run: r²SCAN) used 4.0 vCPU-minutes.", "Of these, the runs added for the analysis of the Fermi level (methods run: r²SCAN) used 4.3 vCPU-minutes.", "A calculation may also rest on runs that weren't added for it."]}}